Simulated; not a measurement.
{"formula": "Y2Ru3IrGe4", "space_group": "P-4m2", "property": "electric field gradients and quadrupole couplings", "method": {"name": "r²SCAN", "program": "dft", "known_error": "These runs use's own PAW data, which differ from the ground state's."}, "notes": ["The gradients are for atoms at rest. Vzz is the tensor's principal value of largest size. A coupling is the size of eQVzz/h, for the isotope's tabulated quadrupole moment Q (Stone, IAEA, INDC(NDS)-0833, 2021). A site's number counts its element's sites in the structure's order.", "Spin–orbit coupling is left out, which can move the gradients at and beside Ir. In our tests it moved some heavy elements' by next to nothing, and Bi's in Bi₂Se₃ by over half."], "values": {"sites": {"Y": {"Vzz_1e21_V_per_m2": -7.85, "asymmetry": 0.02}, "Ru1": {"Vzz_1e21_V_per_m2": 5.48, "asymmetry": 0.0, "isotope": "101Ru", "quadrupole_coupling_size_MHz": 61.0, "highest_NQR_line_MHz": 18.3}, "Ru2": {"Vzz_1e21_V_per_m2": 5.49, "asymmetry": 0.0, "isotope": "101Ru", "quadrupole_coupling_size_MHz": 61.1, "highest_NQR_line_MHz": 18.3}, "Ru3": {"Vzz_1e21_V_per_m2": -0.57, "asymmetry": 0.0, "isotope": "101Ru", "quadrupole_coupling_size_MHz": 6.31, "highest_NQR_line_MHz": 1.89}, "Ir": {"Vzz_1e21_V_per_m2": 7.11, "asymmetry": 0.0, "Vzz_axis": "along c", "isotope": "191Ir", "quadrupole_coupling_size_MHz": 140, "highest_NQR_line_MHz": 70.2}, "Ge1": {"Vzz_1e21_V_per_m2": 4.26, "asymmetry": 0.47, "isotope": "73Ge", "quadrupole_coupling_size_MHz": 20.2, "highest_NQR_line_MHz": 3.31}, "Ge2": {"Vzz_1e21_V_per_m2": 7.41, "asymmetry": 0.02, "isotope": "73Ge", "quadrupole_coupling_size_MHz": 35.1, "highest_NQR_line_MHz": 5.85}}}, "structure": {"cell": {"a": 4.216, "c": 9.902}, "sites": [["Y", "2g", 0, 0.5, 0.2468], ["Ru", "1a", 0, 0, 0], ["Ru", "1b", 0.5, 0.5, 0], ["Ru", "1c", 0.5, 0.5, 0.5], ["Ir", "1d", 0, 0, 0.5], ["Ge", "2g", 0, 0.5, 0.6238], ["Ge", "2g", 0, 0.5, 0.8809]], "relaxed_in": "r²SCAN", "starting_structure": "a guess, made by putting other elements into another crystal's structure, and relaxing or resizing it with learned potentials"}, "ground_state": {"method": "r²SCAN", "program": "dft", "energy_above_hull_meV_per_atom": 0, "magnetic_order": "none"}, "notes_on_the_results": {"notes": ["By Löwdin's projections in the DFT code, Ir's d orbitals hold 8.11 electrons, and dxy + dx²−y² − (dxz + dyz)/2 − dz² is −0.15, with z along the axis of Vzz. These counts move charge from anions to cations, so they compare only between sites with like neighbours, and to about 0.03 electron. A positive imbalance makes Vzz more positive, but uneven p orbitals, which aren't counted, often outweigh it.", "The gradient at Ir is less sure than the known error says.", "At Y, Ru1, Ru2, Ru3, Ge1 and Ge2, a coarser mesh of k-points may change the gradient by up to a quarter, or by 0.04 × 10²¹ V/m² where it is small."]}, "run_times": {"this_property": ["r²SCAN single point with electric field gradients (10 atoms, 2,250 k-points): 77 s on 4 vCPUs (AMD EPYC).", "r²SCAN single point with electric field gradients on a coarser k-mesh as a check (10 atoms, 1,152 k-points): 1.8 min on 4 vCPUs (Intel Xeon).", "r²SCAN single point (10 atoms, 486 k-points): 33 s on 4 vCPUs (AMD EPYC).", "Together these used 15 vCPU-minutes."]}}